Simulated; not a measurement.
{"title": "SiBr₂ leaving (*Si)₂SiBr₂, on Si(100)-(2×1), with one Br on each dimer atom (after 1 Br₂)", "sort": "desorption of a product", "process": "chemical etching, by neutral molecules or atoms in a vacuum, with no ions, light or solvent", "equation": "(*Si)₂SiBr₂ → the surface without it + SiBr₂(g)", "notation": "A star marks an atom that is bound to the rest of the solid, a dot a dangling bond, and (g) one molecule or atom in the gas.", "surface": "Si(100)-(2×1), with one Br on each dimer atom. The surface had already been through (*Si)₂(*SiBr)SiBr + Br₂(g) → (*Si)₂SiBr₂ + *SiBr₂. Each earlier step gave the lowest such product that a search found, whatever its barrier. Br81 also leans on Si52, at 2.5 Å, which the site's formula leaves out.", "series": [{"series": "A surface atom desorbs with its end groups (the atom's end groups: Br₂; the atom's bonds to the solid: 2; the earlier steps: 1 × Br₂; what leaves with it: Br₂)", "what_changes": "the surface and its site", "here": "Si(100)-(2×1), with one Br on each dimer atom; site 1; (*Si)₂SiBr₂"}, {"series": "A surface atom desorbs with its end groups (the surface: Si(100)-(2×1), with one X on each dimer atom; the site: 1; the atom's end groups: X₂; the atom's bonds to the solid: 2; the earlier steps: 1 × X₂; what leaves with it: X₂)", "what_changes": "the halogen X", "here": "Br"}], "method": {"slab": "The slab was cut from the bulk crystal, with 7 atomic layers and an H-capped back. The lowest 2 layers and their H are held. For this record DFT relaxed all but the 32 held atoms of the slab's 82 (Si₅₆H₁₆Br₁₀), in a periodic cell of 10.87 by 10.87 Å at 90° (1.18 nm²) that is 27.5 Å high.", "dft": "Plane-wave PAW DFT, with a cutoff of 510 eV (around which the plane waves fade out), a 2×2 mesh of k-points shifted from Γ by 0.5 and 0.5 of a step, Gaussian smearing of 0.01 eV and a dipole correction. Each gas is one molecule in a box, at the same cutoff. Structures were converged on r²SCAN+rVV10's own forces, to 0.03 eV/Å unless a doubt says otherwise, by our optimiser, in which a learned potential only chooses the next point. Each energy is then a single point with a search for lower electronic states, magnetic ones included. The values in HSE06-D3(BJ), rev-vdW-DF2 and RPBE are such single points on r²SCAN+rVV10's structures, and not those methods' own minima or saddles. RPBE has no dispersion term, so can put a state that dispersion binds, as it does a large adsorbed molecule, far too high.", "search": "Paths were searched with the potential PET-MAD (PET-MAD-S 1.6, learned from r²SCAN without spin), with D3(BJ) added. From 2 choices of reacting atoms it relaxed 80 poses with the bonds half made, tried to climb from 9 of them to saddles, and drove the bonds from 26 other starts, and found 0 paths. The choices were of these sorts: directly; with its two neighbours drawn together. One of the lowest paths was then tried in DFT. Each saddle has a negative curvature in DFT, and was followed down on both sides. A lower path, or another reaction altogether, may exist. Beside those counts, a second search from 27 new starts, with another learned potential, offered DFT one further path. The path that is given came from it. The lowest product was also sought by a second search, from new starts.", "zero_point_terms": "They are harmonic, from the vibrations of 14 atoms at and around the reacting bonds, with all the others held."}, "known_errors": ["Against seven measured activation energies of eliminations from silanes, halodisilanes and germanes in the gas, r²SCAN+rVV10 with zero-point terms was off by 0.18 eV on average (8%), and missed our mark on the changes between like reactions (0.28 eV off, or about 100% of their mean size). On those molecules ωB97M-V (7%) and CCSD(T) (5%) met our marks. Taking SiF₂, SiCl₂, GeCl₂ or GeBr₂ out of a whole dimer on a perfect (100) terrace needed about twice the energy that their measured desorption temperatures imply (2.1 eV or 93% more, for an assumed prefactor of 10¹⁴ per second), which missed our mark, so a real face probably loses them by another route.", "In a random 44 steps with a whole barrier, a harder search from another seed moved that by a mean 0.04 eV (3%), and lowered no highest saddle by over 0.05 eV, but in two it found only a barrier 0.3 or 0.5 eV (5 or 48%) higher. Of eight with a partial or stray path, it lowered one by 1.05 eV (75% of those barriers' mean). Of 11 with no barrier, it gave a saddle in one. ", "Energies are electronic ones, extrapolated to no smearing, with no zero-point, thermal or entropy terms and no spin–orbit coupling. They hold for this slab and coverage, and the slab's size wasn't varied for this case.", "A surface that earlier steps prepared may not be in its lowest form. "], "doubts": ["Some of these results are doubtful; see the notes after them."], "reacting_bonds": {"mechanism_searched": "The reacting Si atom and its Br₂ are drawn away from every atom that holds them.", "site_and_mechanism": "with its two neighbours drawn together", "bonds_to_break": ["Si49–Si41", "Si49–Si48"], "pairs_that_the_search_drew_together": ["Si41–Si48"]}, "outcome": "One saddle was found on the path.", "values": [{"quantity": "barrier", "definition": "The energy of the saddle less that of the surface before the step. The path itself starts 0.33 eV above the latter, and no barrier between those two was calculated.", "eV": {"r²SCAN+rVV10": 1.1, "HSE06-D3(BJ)": 1.12, "rev-vdW-DF2": 0.96, "RPBE": 0.8}, "agreement": "The slab's 3 methods with dispersion span 0.16 eV, or 15% of r²SCAN+rVV10's value.", "zero_point_term_to_add_eV": {"r²SCAN+rVV10": -0.03}}, {"quantity": "reverse barrier", "definition": "The energy of the saddle less that of the path's end.", "eV": {"r²SCAN+rVV10": 0.72, "HSE06-D3(BJ)": 0.51, "rev-vdW-DF2": 0.92, "RPBE": 1.9}, "agreement": "The slab's 3 methods with dispersion span 0.41 eV, or 57% of r²SCAN+rVV10's value.", "zero_point_term_to_add_eV": {"r²SCAN+rVV10": 0.04}}, {"quantity": "largest rise", "definition": "Each method's own largest rise from one state to a later one, between the reactants and the products, among the states that it calculated. In r²SCAN+rVV10 it's from the surface before the step to the saddle.", "eV": {"r²SCAN+rVV10": 1.1, "HSE06-D3(BJ)": 1.16, "rev-vdW-DF2": 0.96, "RPBE": 0.8}, "agreement": "The slab's 3 methods with dispersion span 0.20 eV, or 18% of r²SCAN+rVV10's value.", "zero_point_term_to_add_eV": {"r²SCAN+rVV10": -0.03}}, {"quantity": "reaction energy", "definition": "The energy of the products apart less that of the surface before the step. It's negative where the step releases energy. The surface after is the lowest of 2 relaxed forms.", "eV": {"r²SCAN+rVV10": 0.78, "HSE06-D3(BJ)": 1.16, "rev-vdW-DF2": 0.41, "RPBE": -1.3}, "agreement": "The slab's 3 methods with dispersion agree on the sign, and span 0.75 eV, or 96% of r²SCAN+rVV10's value. RPBE, without dispersion, has the opposite sign to r²SCAN+rVV10.", "zero_point_term_to_add_eV": {"r²SCAN+rVV10": -0.08}}, {"quantity": "reaction energy before anything leaves", "definition": "The energy of the path's end less that of the surface before the step.", "eV": {"r²SCAN+rVV10": 0.38, "HSE06-D3(BJ)": 0.61, "rev-vdW-DF2": 0.03, "RPBE": -1.1}, "agreement": "The slab's 3 methods with dispersion agree on the sign, and span 0.58 eV, or 153% of r²SCAN+rVV10's value. RPBE, without dispersion, has the opposite sign to r²SCAN+rVV10.", "zero_point_term_to_add_eV": {"r²SCAN+rVV10": -0.07}}, {"quantity": "desorption energy of what leaves", "definition": "The energy of the products apart less that of the path's end. It includes the surface's relaxation afterwards, and no barrier to it was searched for.", "eV": {"r²SCAN+rVV10": 0.41, "HSE06-D3(BJ)": 0.55, "rev-vdW-DF2": 0.37, "RPBE": -0.2}, "agreement": "The slab's 3 methods with dispersion agree on the sign, and span 0.18 eV, or 44% of r²SCAN+rVV10's value. RPBE, without dispersion, has the opposite sign to r²SCAN+rVV10.", "zero_point_term_to_add_eV": {"r²SCAN+rVV10": -0.01}}], "rate_constants": {"about": "log₁₀ of rates in s⁻¹ over one saddle at one site, by harmonic transition-state theory. Each takes its method's energies, and r²SCAN+rVV10's quantum vibrations of the atoms that the zero-point terms cover, with those under 50 cm⁻¹ raised to that. The spread is that of the methods with dispersion. It isn't the whole error, since tunnelling, other paths, anharmonic motion and the other atoms' entropy are left out. None is given where a barrier is too low for the theory, or from a molecule that the method binds by under 3kT. They haven't been checked against measurements, and aren't rates of growth or etching.", "tables": [{"of": "From the surface before the step over the saddle.", "rates": [{"celsius": 25, "log10_per_second": {"r²SCAN+rVV10": -5.8, "HSE06-D3(BJ)": -6.1, "rev-vdW-DF2": -3.3, "RPBE": -0.6}, "spread_in_decades": 2.8}, {"celsius": 250, "log10_per_second": {"r²SCAN+rVV10": 2.2, "HSE06-D3(BJ)": 2.0, "rev-vdW-DF2": 3.6, "RPBE": 5.1}, "spread_in_decades": 1.6}, {"celsius": 600, "log10_per_second": {"r²SCAN+rVV10": 6.4, "HSE06-D3(BJ)": 6.3, "rev-vdW-DF2": 7.2, "RPBE": 8.2}, "spread_in_decades": 0.9}]}, {"of": "Backwards from the path's end over the saddle.", "rates": [{"celsius": 25, "log10_per_second": {"r²SCAN+rVV10": -2.1, "HSE06-D3(BJ)": 1.4, "rev-vdW-DF2": -5.5, "RPBE": null}, "spread_in_decades": 6.9}, {"celsius": 250, "log10_per_second": {"r²SCAN+rVV10": 3.2, "HSE06-D3(BJ)": 5.2, "rev-vdW-DF2": 1.3, "RPBE": null}, "spread_in_decades": 3.9}, {"celsius": 600, "log10_per_second": {"r²SCAN+rVV10": 6.0, "HSE06-D3(BJ)": 7.2, "rev-vdW-DF2": 4.9, "RPBE": null}, "spread_in_decades": 2.3}]}]}, "notes": ["A separate search over sites and conformers found no product of this equation alone that lies more than 0.05 eV below this path's.", "HSE06-D3(BJ)'s values are less sure, since the program warned of the path's end and the surface after the step (dispersion reference change)."], "states": {"about": "All of these are r²SCAN+rVV10's, unless a key names another method. An atom's number is its place in the cell, and a bonded neighbour is any atom within about 1.3 times the sum of the covalent radii, which at a saddle can be a mere contact. Energies count from the surface before the step, with any arriving gas far away. An imaginary wavenumber is from DFT's curvature along a direction that the optimiser's model gave, so its size is a lower limit. Bader's charges are left out where their basins were doubtful, and on a slab with covalent bonds between like atoms, where their signs can mislead. Löwdin's are on another scale, and are too positive by the electrons that their orbitals miss, as their mean shows. A slab's gap and edges are those of the whole thin slab at its k-points, surface states and underside included, so they aren't the material's own. Those points omit Γ, so they can overstate even the slab's gap, and serve only to compare states. Where a molecule has no bound empty level, its LUMO is a state of its box. The dipole is the whole cell's, and is positive where its positive end is on top.", "in_order": [{"state": "the surface before the step", "is": "a minimum", "energy_eV": 0.0, "lengths_Å": {"Si49–Si41": 2.33, "Si49–Si48": 2.31, "Si41–Si48": 3.96}, "bonded_neighbours_Å": {"Si41": "Si49 2.33, Si37 2.33, Si50 2.35, Si34 2.38", "Si48": "Si49 2.31, Si36 2.33, Si33 2.34, Si56 2.34", "Si49": "Br73 2.19, Br81 2.31, Si48 2.31, Si41 2.33"}, "loewdin_charges_e": {"Si41": -0.01, "Si48": -0.01, "Si49": 0.47, "mean of all atoms": 0.04}, "gap_eV": {"r²SCAN+rVV10": 1.41, "HSE06-D3(BJ)": 1.85}, "band_edges_from_the_vacuum_eV": {"r²SCAN+rVV10": {"highest_filled": -5.82, "lowest_empty": -4.41}, "HSE06-D3(BJ)": {"highest_filled": -6.13, "lowest_empty": -4.28}}, "dipole_e_Å": -0.47}, {"state": "the path's start", "is": "a minimum", "energy_eV": 0.33, "lengths_Å": {"Si49–Si41": 2.41, "Si49–Si48": 2.33, "Si41–Si48": 3.9}, "other_bonds_since_the_reactants": "Si52–Br81 parted"}, {"state": "the saddle", "is": "a saddle", "energy_eV": 1.1, "lengths_Å": {"Si49–Si41": 3.67, "Si49–Si48": 2.53, "Si41–Si48": 3.41}, "imaginary_wavenumber_per_cm": 18, "bonded_neighbours_Å": {"Si41": "Si34 2.35, Si37 2.37, Si50 2.39", "Si48": "Si56 2.36, Si36 2.37, Si33 2.42, Si49 2.53", "Si49": "Br73 2.20, Br81 2.25, Br76 2.40, Si48 2.53"}, "loewdin_charges_e": {"Si41": -0.2, "Si48": 0.06, "Si49": 0.58, "mean of all atoms": 0.04}, "gap_eV": {"r²SCAN+rVV10": 1.11, "HSE06-D3(BJ)": 1.45}, "dipole_e_Å": -0.31, "other_bonds_since_the_reactants": "Si49–Br76 formed, and Si52–Br81 parted"}, {"state": "the path's end", "is": "a minimum", "energy_eV": 0.38, "lengths_Å": {"Si49–Si41": 5.12, "Si49–Si48": 5.84, "Si41–Si48": 3.0}, "bonded_neighbours_Å": {"Si41": "Si37 2.36, Si34 2.37, Si50 2.47", "Si48": "Si36 2.35, Si33 2.37, Si56 2.47", "Si49": "Br81 2.26, Br73 2.27"}, "loewdin_charges_e": {"Si41": 0.04, "Si48": 0.04, "Si49": 0.38, "mean of all atoms": 0.04}, "gap_eV": {"r²SCAN+rVV10": 0.98, "HSE06-D3(BJ)": 1.38}, "dipole_e_Å": -0.78, "other_bonds_since_the_reactants": "Si52–Br81 parted"}, {"state": "the surface after the step", "is": "a minimum", "lengths_Å": {"Si41–Si48": 3.0}, "bonded_neighbours_Å": {"Si41": "Si37 2.35, Si34 2.37, Si50 2.48", "Si48": "Si36 2.35, Si33 2.37, Si56 2.48"}, "loewdin_charges_e": {"Si41": 0.04, "Si48": 0.04, "mean of all atoms": 0.04}, "gap_eV": {"r²SCAN+rVV10": 1.0, "HSE06-D3(BJ)": 1.4}, "band_edges_from_the_vacuum_eV": {"r²SCAN+rVV10": {"highest_filled": -6.03, "lowest_empty": -5.04}, "HSE06-D3(BJ)": {"highest_filled": -6.34, "lowest_empty": -4.94}}, "dipole_e_Å": -0.5}, {"state": "the leaving gas", "is": "a molecule of SiBr₂", "bonded_neighbours_Å": {"Si49": "Br81 2.25, Br73 2.25"}, "loewdin_charges_e": {"Si49": 0.46, "mean of all atoms": 0.06}, "homo_lumo_gap_eV": {"r²SCAN+rVV10": 2.97, "HSE06-D3(BJ)": 3.72}}]}, "structures": {"about": "Positions in Å of the reacting groups and the atoms that hold them, with the vacuum along +z. The minima and saddles are r²SCAN+rVV10's. The slab is periodic in its plane, so two bonded atoms may be printed a cell apart.", "the path's start": "Si33 -0.07 5.49 12.38; Si34 2.76 8.09 12.53; Si36 2.67 2.79 12.27; Si37 5.49 5.35 12.29; Si41 4.18 6.58 13.78; Si48 1.21 4.03 13.67; Si49 2.71 5.16 15.06; Si50 5.97 7.60 14.95; Si56 0.36 2.19 14.89; Br73 2.16 6.75 16.45; Br76 5.48 4.75 16.59; Br81 2.68 3.42 16.59", "the saddle": "Si33 0.05 5.43 12.54; Si34 2.77 8.15 12.44; Si36 2.74 2.81 12.30; Si37 5.36 5.44 12.33; Si41 3.86 6.56 13.78; Si48 1.53 4.07 13.88; Si49 2.29 4.37 16.27; Si50 5.75 7.58 14.83; Si56 0.39 2.20 14.76; Br73 2.21 6.28 17.35; Br76 4.69 4.53 16.20; Br81 2.40 2.80 17.88", "the path's end": "Si33 0.02 5.44 12.43; Si34 2.71 8.14 12.43; Si36 2.77 2.79 12.25; Si37 5.36 5.39 12.26; Si41 3.81 6.45 13.68; Si48 1.69 4.33 13.68; Si49 3.37 6.60 18.79; Si50 5.72 7.47 14.88; Si56 0.67 2.44 14.91; Br73 3.11 8.51 19.98; Br76 4.01 4.08 16.35; Br81 5.02 5.56 19.94"}, "notes_on_the_results": {"doubts": ["The layer is crowded, with a Br of the reacting atom 3.02 Å from another atom's, and the energies include that strain or its relief.", "By the path's start, Si52–Br81 parted too. The equation doesn't show that, and the energies include it.", "Before the step Br81 bridges the reacting atom and another, which the site's formula doesn't show."]}, "run_times": ["search for the lowest product with the learned potential PET-MAD and D3(BJ), 2 runs (82 atoms): 156 to 307 s each on 16 vCPUs (AMD EPYC).", "r²SCAN+rVV10 relaxation, with the learned potential PET-MAD choosing the steps, 9 runs (79 to 82 atoms): 28 to 231 s each on 16 vCPUs (AMD EPYC, Intel Xeon).", "r²SCAN+rVV10 single point, with a search for lower electronic states, 13 runs (79 to 82 atoms): 43 to 227 s each on 16 vCPUs (AMD EPYC, Intel Xeon).", "r²SCAN+rVV10 relaxation of a molecule in the DFT code, with the learned potential PET-MAD choosing the steps, 2 runs (2 to 3 atoms): 9 to 14 s each on 8 vCPUs (AMD EPYC).", "r²SCAN+rVV10 single point of a molecule in the DFT code, with a search for lower electronic states, 2 runs (2 to 3 atoms): 12 to 33 s each on 8 vCPUs (AMD EPYC, Intel Xeon).", "relaxations with the learned potential PET-MAD and D3(BJ) (82 atoms): 117 s on 8 vCPUs (Intel Xeon).", "search for the step's paths with the learned potential PET-MAD and D3(BJ) (82 atoms): 611 s on 16 vCPUs (Intel Xeon).", "starts for a second search with the learned potential PET-MAD and D3(BJ) (82 atoms): 195 s on 8 vCPUs (Intel Xeon).", "searches for saddles and their ends with a learned potential, and not DFT (82 atoms): 48 s on one shared H100.", "single points on a second search's paths with the learned potential PET-MAD and D3(BJ) (82 atoms): 30 s on 4 vCPUs (Intel Xeon).", "r²SCAN+rVV10 search for saddles and their ends in the DFT code, with the learned potential PET-MAD choosing the steps (82 atoms): 1,018 s on 16 vCPUs (AMD EPYC).", "first guesses at the step's saddles with the learned potential PET-MAD and D3(BJ) (82 atoms): 282 s on 16 vCPUs (AMD EPYC).", "relaxations with a learned potential, and not DFT (79 atoms): 5 s on one shared H100.", "checks of the proposed structures with the learned potential PET-MAD and D3(BJ) (82 atoms): 19 s on 8 vCPUs (Intel Xeon).", "rev-vdW-DF2 single point of a molecule in the DFT code, with a search for lower electronic states (3 atoms): 13 s on 8 vCPUs (AMD EPYC).", "RPBE single point of a molecule in the DFT code, with a search for lower electronic states (3 atoms): 7 s on 8 vCPUs (AMD EPYC).", "HSE06-D3(BJ) single point of a molecule in the DFT code, with a search for lower electronic states (3 atoms): 12 s on 8 vCPUs (AMD EPYC).", "rev-vdW-DF2 single point, with a search for lower electronic states (82 atoms): 35 s on 16 vCPUs (AMD EPYC).", "RPBE single point, with a search for lower electronic states (82 atoms): 29 s on 16 vCPUs (AMD EPYC).", "HSE06-D3(BJ) single point, with a search for lower electronic states (82 atoms): 14 s on one H100.", "rev-vdW-DF2 single points on 3 structures in the DFT code, with a search for lower electronic states (82 atoms): 294 s on 16 vCPUs (Intel Xeon).", "RPBE single points on 3 structures in the DFT code, with a search for lower electronic states (82 atoms): 210 s on 16 vCPUs (Intel Xeon).", "HSE06-D3(BJ) single points on 3 structures in the DFT code, with a search for lower electronic states (82 atoms): 45 s on one H100.", "r²SCAN+rVV10 force constants by finite differences in the DFT code, 4 runs (79 to 82 atoms): 925 to 1,179 s each on 16 vCPUs (AMD EPYC 9755, Intel Xeon 6975P-C).", "r²SCAN+rVV10 force constants by finite differences in the DFT code (3 atoms): 31 s on 8 vCPUs (AMD EPYC)."]}